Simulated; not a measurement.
{"formula": "GaAsO4", "space_group": "I4_1md", "property": "refractive index and optical absorption", "method": {"name": "r²SCAN by independent particles, moved to HSE06's gap, without excitons, local fields, phonons or spin–orbit coupling", "program": "dft", "known_error": "In our tests on 54 crystals with direct gaps over 1.2 eV, it missed the refractive index measured below the gap by 3% on average, while Abbe numbers were about a quarter too high, and absorption near the edge was often only half the measured."}, "notes": ["The onsets share the error of HSE06's gap. In our tests on 31 oxides and halides of Zn, Cd, Ga, In, Ge, Sn or Sb, HSE06's gap was nearly always narrower than the measured one, by 0.55 eV on average.", "The remaining notes are on the crystal's structure and ground state.", "The gap in r²SCAN is typically 20 to 30% too narrow, by our tests."], "caution": "Some of these results are doubtful; see the notes after them.", "structure": {"cell": {"a": 6.282, "c": 5.801}, "sites": [["Ga", "4a", 0, 0, 0], ["As", "4a", 0, 0, 0.4821], ["O", "8b", 0, 0.1904, 0.7291], ["O", "8b", 0, 0.1931, 0.2603]], "relaxed_in": "r²SCAN", "starting_structure": "a calculated one from the Open Quantum Materials Database"}, "values": {"refractive_index_at_long_wavelengths": 1.99, "electronic_permittivity": 3.98, "refractive_index_at_589_nm": 2.04, "refractive_index_at_589_nm_by_polarisation": {"across c": 2.03, "along c": 2.07}, "birefringence_at_long_wavelengths": 0.058, "birefringence_at_589_nm": 0.041, "abbe_number": null, "onset_of_direct_absorption_at_1_per_μm_eV": 2.98, "onset_above_band_gap_eV": 0.59, "onset_of_direct_absorption_at_10_per_μm_eV": 4.56, "direct_absorption_at_589_nm_per_μm": 0, "efficiency_of_an_ideal_solar_cell_0.5_μm_thick_by_direct_absorption_percent": 4.5}, "ground_state": {"method": "r²SCAN", "program": "dft", "energy_above_hull_meV_per_atom": 54, "magnetic_order": "none"}, "notes_on_the_results": {"notes": ["Every transition is moved up by 1.21 eV, which makes the least direct gap 2.39 eV, as in HSE06. That is also its band gap.", "The transition across r²SCAN's least direct gap, at Γ, is forbidden or nearly so: its Kane energy 2|p|²/m is under 0.01 eV. The first transition at that point whose mean Kane energy is 1 eV or more lies 0.57 eV higher.", "Direct absorption that is under 1 per μm, but can still matter in a thick piece, begins at the least direct gap of 2.39 eV.", "Some polarisation reaches 1 per μm at 2.96 eV, and at 3.76 eV all of them do, a spread of 0.80 eV. By axis, it is first reached at 2.96 eV across c and 3.76 eV along c.", "Up to 9 eV, the mean ε₂, smoothed by 0.1 eV, has peaks of 1.6 at 6.7 eV and 2.3 at 8.0 eV.", "The mean index rises by 0.0481 from 656 to 486 nm, for an Abbe number of 21.7, which doesn't count, since the crystal absorbs at or near those wavelengths.", "Sunlight (AM1.5G) offers 7.7 mA/cm² above the band gap of 2.39 eV, of which a film 500 nm thick on a mirror, with no reflection at its front, absorbs 2.4. With only the radiative loss of a perfect absorber with that gap, a film's efficiency would be 4.5%. That is as uncertain as the absorption near the edge.", "The shift exceeds the gap that it corrects, so the strength of the absorption near the edge is uncertain.", "The remaining notes are on the crystal's structure and ground state.", "The crystal lies 54 meV per atom above another structure of this formula, a measured one (COD 1518033) in space group P3_121."]}, "run_times": {"this_property": ["HSE06 single point with band energies (12 atoms, 5×5×5 k-mesh, bands at 1 k-point): 11 s on 16 vCPUs (AMD EPYC).", "r²SCAN single point with independent-particle optics (12 atoms, 192 k-points, 81 bands, k·p interpolation between the k-points): 42 s on 4 vCPUs (Intel Xeon).", "r²SCAN single point with independent-particle optics (12 atoms, 192 k-points, 1 k-point for the optics, 16 empty bands): 27 s on 4 vCPUs (Intel Xeon).", "Together these used 7.5 vCPU-minutes."]}}